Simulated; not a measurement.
{"material": "amorphous SiO₂/largely crystalline HfO₂ with an oxide layer of Ce", "family": "dipole layers between amorphous silica and largely crystalline hafnia", "design": {"dopant": "Ce", "codopant": null, "share": 50}, "added_cations_1e14_per_cm2": {"Ce": 7.26}, "method": "Learned potentials made this structure. NEP89 quenched the two films, and PET-MAD relaxed them, and then, with every mass set to 25 u, melted the middle of the stack at 5000 K, held it at 3200 K for 4.5 ps, cooled it to 1400 K in 9 ps and then to 100 K, and relaxed it. r²SCAN at 500 eV (PAW, Γ point, dipole correction) then relaxed it for up to 12 steps, towards 0.12 eV/Å. Atoms tagged 0 stayed where the potentials put them, and those tagged 2 moved as one body. The undoped stacks' and crystalline oxides' values were calculated beforehand in the DFT code, with the same PAW files. A threshold shift is the vacuum step of a blank, which is the same stack with a layer of HfO₂, less this stack's.", "check_against_measurements": "This method missed its check: for six elements, differences between mean shifts were 0.32 V off, where 0.25 was allowed and predicting no change gives 0.44. That supports a large change's direction, and not its size. The other quantities are unchecked. No measured shift was compared for Ce.", "limits": "There is no silicon channel, gate metal or fixed charge, and the layer was put at the interface by hand. The potentials have no explicit long-range electrostatics. PET-MAD's energies favour large dipoles more than r²SCAN's do, so it probably exaggerates differences between layers. The slab's free faces can set its gap. The melt's height is fixed by an assumed volume for each oxide, which the added thickness mostly repeats.", "note": "This is one small glass. Its step scatters from glass to glass by 0.6 to 1.2 V, depending on the layer, so only the mean of many is a prediction. A state's shares are as the DFT code divides it among the atoms, and another division would give other shares.", "zero_of_the_shifts": "The blank only adds HfO₂ to HfO₂, which should shift nothing, yet its vacuum step lies 0.26 ± 0.05 V from that of the stack with no layer, for an unknown cause. So the zero of these shifts is unsure by about that much, and those from the blank were mostly more negative than the measured ones.", "threshold_shift_of_all_cells_V": {"mean": -0.481, "standard_error": 0.057, "cells": 124, "mean_from_the_stack_with_no_layer": -0.22}, "r2SCAN": {"vacuum_step_hafnia_less_silica_eV": -0.646, "slab_gap_eV": 0.973, "highest_filled_state_shares": {"Si": 0.0, "O": 0.95, "Hf": 0.05, "Ce": 0.0}, "lowest_empty_state_shares": {"Si": 0.0, "O": 0.03, "Hf": 0.0, "Ce": 0.97}, "threshold_shift_V": -1.047, "largest_force_left_eV_per_angstrom": 0.116, "dopants": {"Ce": {"effective_coordination_number": 5.68, "oxygen_bond_angstrom": 2.264, "share_of_its_oxygens_on_Si": 0.42, "share_of_its_oxygens_on_Hf": 0.58}}, "Si_O_Si_bridges": 41, "oxygens_on_one_Si": 15, "O_O_bonds": 0}, "structure_from_the_learned_potentials": {"cell_angstrom": [10.5, 10.5, 30.0], "elements": "Si O O O O O Si O O O O O Si Si O Si O O O Si O O O Si O Si Si Si O O Si Si O Si Si Si O O O Si Si O Si O O Si O O O O O Si O Si O O O O Si O Si O Si O O O O O O O O O O O O O O O Hf Hf O O O O O Hf Hf Hf Hf O O O O O O O Hf O Hf Hf O Hf O Hf Hf O O O O O Hf O O O O O O Hf O O O Hf O O Hf Hf O Hf O O Hf O Hf Hf O Hf O O O O O O Hf Hf O Ce Ce O Ce O O O O O Ce Ce Ce Ce O O Ce O O O O O O O", "tags": "110111110011111110000100100001110110001000001000001010101010001011100111111222121221212111212211212222212221112112122112121111122212212211122211111111111111111111111111", "positions_angstrom": [[8.76, 2.344, 11.497], [2.706, 8.927, 13.827], [5.498, 1.942, 7.968], [5.685, 10.46, 13.445], [8.303, 3.789, 10.995], [4.424, 9.932, 11.156], [2.475, 6.686, 9.604], [9.533, 2.493, 12.928], [8.62, 5.064, 6.868], [3.021, 6.167, 8.175], [3.366, 1.508, 12.684], [3.47, 4.368, 14.953], [4.912, 8.445, 10.801], [4.174, 5.619, 14.129], [4.233, 6.91, 15.088], [6.883, 1.018, 13.248], [5.554, 7.778, 12.141], [2.45, 4.68, 5.966], [6.457, 4.384, 8.197], [3.416, 8.642, 6.429], [3.221, 0.674, 7.608], [8.321, 5.837, 9.378], [1.993, 8.897, 7.225], [6.089, 3.212, 7.146], [4.643, 1.934, 15.84], [8.752, 9.887, 7.49], [2.376, 6.126, 6.66], [6.188, 8.374, 7.98], [5.011, 3.895, 6.142], [1.902, 0.018, 11.086], [2.369, 9.335, 15.377], [3.374, 0.678, 11.3], [9.232, 0.253, 6.191], [7.806, 5.298, 10.818], [1.747, 5.518, 12.19], [0.744, 7.982, 7.752], [3.233, 3.182, 7.961], [9.786, 8.64, 7.663], [1.128, 7.617, 9.315], [7.53, 5.58, 7.984], [8.826, 3.444, 6.77], [0.48, 1.343, 7.808], [0.002, 1.269, 6.249], [3.533, 9.895, 5.399], [2.007, 5.503, 10.579], [3.462, 3.5, 6.362], [7.404, 2.807, 6.298], [4.726, 8.61, 7.363], [8.807, 0.345, 8.81], [3.287, 2.171, 5.455], [8.15, 0.241, 13.915], [3.953, 1.818, 8.51], [10.306, 9.128, 13.546], [2.821, 0.724, 6.002], [0.729, 6.707, 12.614], [9.991, 2.781, 5.842], [6.236, 5.598, 11.064], [9.069, 2.975, 8.312], [6.545, 6.446, 12.552], [6.768, 6.92, 7.562], [9.789, 1.638, 8.869], [0.836, 6.633, 6.822], [10.443, 3.637, 13.628], [7.237, 9.408, 7.316], [3.781, 1.673, 10.074], [9.929, 1.833, 10.464], [8.221, 6.199, 12.135], [3.229, 7.18, 5.748], [1.272, 0.677, 5.488], [1.615, 0.3, 15.296], [9.836, 6.408, 16.496], [6.0, 8.475, 9.59], [1.742, 5.502, 17.122], [6.626, 2.434, 13.998], [3.631, 1.932, 20.902], [10.115, 5.45, 24.552], [2.058, 5.456, 24.591], [7.626, 3.708, 22.783], [6.719, 3.023, 15.883], [0.91, 0.201, 24.172], [6.151, 1.887, 20.402], [10.153, 3.7, 22.594], [2.059, 8.95, 24.591], [6.506, 4.38, 19.494], [4.86, 5.462, 24.533], [9.868, 0.21, 20.344], [3.491, 8.955, 23.056], [10.325, 4.045, 20.413], [2.292, 2.141, 19.026], [3.704, 0.662, 18.696], [4.861, 1.961, 24.534], [8.909, 9.013, 21.007], [10.152, 7.202, 22.595], [4.901, 7.207, 22.574], [6.44, 1.873, 17.494], [8.757, 2.234, 16.02], [8.743, 5.458, 23.079], [7.533, 7.08, 19.179], [8.743, 1.958, 23.079], [0.911, 7.203, 24.173], [7.628, 7.21, 22.783], [6.151, 0.21, 24.166], [4.86, 8.959, 24.53], [5.024, 0.387, 17.188], [0.912, 3.702, 24.174], [2.372, 0.202, 22.773], [4.9, 3.705, 22.578], [5.677, 5.411, 13.534], [5.514, 4.558, 16.498], [3.811, 5.39, 20.938], [6.153, 3.709, 24.166], [8.611, 0.43, 18.807], [3.958, 8.984, 20.885], [7.3, 5.46, 24.596], [9.167, 2.072, 20.896], [2.375, 3.705, 22.776], [10.116, 8.958, 24.551], [4.922, 3.644, 20.468], [0.674, 2.795, 14.819], [2.062, 1.951, 24.591], [2.16, 2.889, 17.086], [6.153, 7.21, 24.163], [10.495, 5.84, 19.304], [1.485, 8.308, 16.221], [3.878, 7.139, 20.001], [6.563, 5.775, 17.834], [7.221, 7.412, 13.884], [3.492, 1.954, 23.059], [7.303, 1.961, 24.601], [7.624, 0.211, 22.784], [0.863, 7.228, 17.806], [7.3, 8.961, 24.597], [3.491, 5.457, 23.059], [4.828, 0.253, 20.378], [2.372, 7.205, 22.772], [8.742, 8.96, 23.077], [9.922, 8.368, 18.728], [1.655, 3.589, 20.21], [1.053, 0.666, 19.559], [4.899, 0.208, 22.578], [10.12, 1.952, 24.547], [10.151, 0.198, 22.592], [9.197, 7.131, 20.26], [3.499, 4.576, 17.102], [9.171, 9.116, 15.99], [1.302, 8.806, 12.184], [5.556, 8.639, 14.673], [3.828, 9.643, 16.064], [2.905, 2.13, 14.692], [5.897, 9.884, 18.849], [6.907, 7.337, 16.615], [1.105, 4.093, 12.597], [2.206, 7.527, 19.233], [3.963, 3.494, 18.734], [7.768, 2.505, 19.029], [7.82, 8.961, 17.761], [10.221, 4.174, 16.675], [9.759, 0.537, 15.09], [6.484, 9.922, 16.193], [3.529, 7.647, 10.377], [9.347, 7.27, 14.585], [7.927, 4.344, 17.137], [9.94, 3.193, 18.616], [3.181, 5.803, 12.85], [9.686, 4.825, 14.403], [7.471, 1.387, 11.732], [8.796, 5.313, 21.048], [4.596, 6.248, 18.33]]}, "structure_after_r2SCAN": {"cell_angstrom": [10.5, 10.5, 30.0], "elements": "Si O O O O O Si O O O O O Si Si O Si O O O Si O O O Si O Si Si Si O O Si Si O Si Si Si O O O Si Si O Si O O Si O O O O O Si O Si O O O O Si O Si O Si O O O O O O O O O O O O O O O Hf Hf O O O O O Hf Hf Hf Hf O O O O O O O Hf O Hf Hf O Hf O Hf Hf O O O O O Hf O O O O O O Hf O O O Hf O O Hf Hf O Hf O O Hf O Hf Hf O Hf O O O O O O Hf Hf O Ce Ce O Ce O O O O O Ce Ce Ce Ce O O Ce O O O O O O O", "tags": "110111110011111110000100100001110110001000001000001010101010001011100111111222121221212111212211212222212221112112122112121111122212212211122211111111111111111111111111", "positions_angstrom": [[9.0, 2.402, 11.54], [3.019, 8.931, 13.902], [5.498, 1.942, 7.968], [5.797, 10.727, 13.428], [8.57, 3.88, 11.11], [4.434, 9.934, 11.257], [2.519, 6.71, 9.599], [9.826, 2.425, 12.967], [8.62, 5.064, 6.868], [3.021, 6.167, 8.175], [3.508, 1.608, 12.74], [3.917, 4.318, 15.023], [4.946, 8.48, 10.803], [4.454, 5.596, 14.136], [4.552, 6.927, 15.049], [7.141, 1.102, 13.253], [5.65, 7.804, 12.111], [2.45, 4.68, 5.966], [6.457, 4.384, 8.197], [3.416, 8.642, 6.429], [3.221, 0.674, 7.608], [8.397, 5.827, 9.338], [1.993, 8.897, 7.225], [6.089, 3.212, 7.146], [5.219, 2.039, 15.974], [8.752, 9.887, 7.49], [2.376, 6.126, 6.66], [6.188, 8.374, 7.98], [5.011, 3.895, 6.142], [1.939, 0.086, 11.29], [2.665, 9.453, 15.415], [3.431, 0.736, 11.384], [9.232, 0.253, 6.191], [7.975, 5.345, 10.824], [1.964, 5.488, 12.184], [0.744, 7.982, 7.752], [3.233, 3.182, 7.961], [9.786, 8.64, 7.663], [1.151, 7.599, 9.312], [7.53, 5.58, 7.984], [8.826, 3.444, 6.77], [0.48, 1.343, 7.808], [0.002, 1.269, 6.249], [3.533, 9.895, 5.399], [2.198, 5.49, 10.576], [3.462, 3.5, 6.362], [7.404, 2.807, 6.298], [4.726, 8.61, 7.363], [8.807, 0.345, 8.81], [3.287, 2.171, 5.455], [8.269, 0.138, 13.914], [3.953, 1.818, 8.51], [10.516, 9.052, 13.641], [2.821, 0.724, 6.002], [0.98, 6.702, 12.593], [9.991, 2.781, 5.842], [6.399, 5.624, 11.051], [9.069, 2.975, 8.312], [6.713, 6.494, 12.53], [6.768, 6.92, 7.562], [9.789, 1.638, 8.869], [0.836, 6.633, 6.822], [10.718, 3.621, 13.659], [7.237, 9.408, 7.316], [3.796, 1.638, 10.077], [10.067, 1.859, 10.435], [8.376, 6.317, 12.093], [3.229, 7.18, 5.748], [1.272, 0.677, 5.488], [1.798, 0.328, 15.225], [10.546, 6.318, 16.466], [6.012, 8.527, 9.586], [2.36, 5.449, 17.24], [7.067, 2.527, 14.017], [4.223, 1.917, 20.925], [10.754, 5.434, 24.591], [2.696, 5.44, 24.63], [8.265, 3.692, 22.822], [7.22, 3.01, 15.922], [1.548, 0.184, 24.211], [6.741, 1.869, 20.434], [10.791, 3.684, 22.634], [2.698, 8.934, 24.63], [7.101, 4.337, 19.528], [5.498, 5.446, 24.572], [10.492, 0.208, 20.435], [4.129, 8.939, 23.096], [10.925, 4.018, 20.455], [2.884, 2.109, 19.068], [4.284, 0.612, 18.736], [5.5, 1.945, 24.574], [9.556, 8.986, 21.03], [10.79, 7.186, 22.634], [5.539, 7.191, 22.614], [7.126, 1.676, 17.435], [9.246, 2.213, 15.937], [9.382, 5.442, 23.118], [8.007, 7.104, 19.268], [9.381, 1.942, 23.118], [1.549, 7.187, 24.213], [8.267, 7.194, 22.823], [6.79, 0.194, 24.206], [5.498, 8.943, 24.57], [5.559, 0.374, 17.211], [1.55, 3.686, 24.213], [3.01, 0.186, 22.812], [5.538, 3.689, 22.618], [5.917, 5.387, 13.481], [6.104, 4.615, 16.51], [4.444, 5.366, 20.96], [6.791, 3.693, 24.205], [9.236, 0.383, 18.884], [4.565, 8.967, 20.922], [7.938, 5.444, 24.635], [9.778, 2.068, 20.928], [3.013, 3.689, 22.816], [10.754, 8.942, 24.59], [5.507, 3.619, 20.511], [1.122, 2.885, 14.801], [2.7, 1.935, 24.63], [2.713, 2.802, 17.09], [6.791, 7.194, 24.202], [11.071, 5.814, 19.356], [2.03, 8.427, 16.437], [4.515, 7.119, 20.049], [7.195, 5.701, 17.922], [7.297, 7.469, 13.883], [4.13, 1.938, 23.098], [7.941, 1.945, 24.64], [8.263, 0.195, 22.824], [1.463, 7.172, 17.895], [7.938, 8.945, 24.636], [4.129, 5.441, 23.098], [5.416, 0.234, 20.429], [3.01, 7.189, 22.811], [9.381, 8.944, 23.117], [10.408, 8.256, 18.698], [2.256, 3.576, 20.212], [1.649, 0.638, 19.593], [5.538, 0.192, 22.617], [10.758, 1.936, 24.587], [10.789, 0.182, 22.631], [9.732, 7.095, 20.298], [4.114, 4.56, 17.148], [9.522, 9.163, 16.056], [1.493, 8.768, 12.285], [5.618, 8.804, 14.46], [4.104, 10.081, 15.92], [3.354, 2.054, 14.863], [6.501, 9.898, 18.908], [7.95, 7.057, 16.593], [1.236, 4.096, 12.503], [2.823, 7.475, 19.309], [4.57, 3.441, 18.744], [8.356, 2.43, 19.062], [8.347, 8.979, 17.873], [10.786, 4.149, 16.698], [10.036, 0.525, 14.938], [6.665, 9.509, 16.259], [3.559, 7.699, 10.372], [9.359, 7.21, 14.848], [8.495, 4.231, 17.237], [10.506, 3.176, 18.65], [3.375, 5.707, 12.916], [9.894, 4.763, 14.444], [7.708, 1.444, 11.737], [9.379, 5.275, 21.077], [5.222, 6.247, 18.345]]}, "run_times": ["melt and quench of 2 cells with the learned potential PET-MAD, 64 runs (168 atoms): 2,114 to 5,692 s each on 4 vCPUs (AMD EPYC, Intel Xeon).", "r²SCAN relaxation, 128 runs (168 atoms): 595 to 18,327 s each on 16 vCPUs (AMD EPYC, Intel Xeon).", "HSE06 single point, 4 runs (168 atoms): 548 to 1,435 s each on 16 vCPUs (AMD EPYC, Intel Xeon)."]}